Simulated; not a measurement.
{"formula": "Ni2HfGa", "space_group": "Fm-3m", "property": "surface energy and work function", "of": {"face": "(1 0 0)", "termination": "half a plane of Ni, with HfGa at 1.51 Å beneath it as cut"}, "method": {"name": "r²SCAN on a slab", "program": "dft", "known_error": "In our r²SCAN tests, work functions were 0.2 eV too low on average and up to 0.7 (37 faces of 16 crystals), and five elements' mean surface energies within 21% of measurement; compounds' are untested."}, "notes": ["The slab has no spin, so any moment that Ni would take up at the face is left out.", "The surface stress is rough: in our test on one face of a metal, it went from 0.8 to 1.9 N/m with the mesh and the thickness.", "The cut leaves half of one plane on each side, and a face that ends in a whole plane can have very different values.", "The cut breaks 22.0 Ni–Ga (2.61 Å), 22.0 Ni–Hf (2.61 Å), 22.0 Ni–Ni (3.01 Å) and 11.0 Hf–Ga (3.01 Å) bonds per nm², for the two new faces together.", "The slab is bare and stoichiometric. A learned potential (PET-OMat) chose its cut and starting positions, from which r²SCAN relaxed it. A reconstruction may have been missed, and no other thickness was tried.", "The values leave out spin–orbit coupling.", "The remaining notes are on the crystal's structure and ground state.", "A real form can lie above another if it is made at high pressure or temperature. DFT can also misrank two forms, as r²SCAN puts rutile above anatase, and hcp Co above bcc."], "values": {"surface_energy_J_per_m2": 2.3, "work_function_eV": 4.3, "tensile_surface_stress_averaged_over_directions_N_per_m": 2.6, "outer_atoms_move_out_from_slab_middle_A": {"Ni": -0.27}}, "structure": {"cell": {"a": 6.024}, "sites": [["Ni", "8c", 0.25, 0.25, 0.25], ["Hf", "4a", 0, 0, 0], ["Ga", "4b", 0.5, 0.5, 0.5]], "relaxed_in": "r²SCAN", "starting_structure": "a measured one from the Crystallography Open Database", "slab": {"atoms": 40, "thickness_A": 15.1, "surface_cell": {"a": 4.26, "b": 8.52, "gamma": 90.0}}}, "ground_state": {"method": "r²SCAN", "program": "dft", "energy_above_hull_meV_per_atom": 56, "magnetic_order": "none"}, "notes_on_the_results": {"notes": ["Another cut of this face gives 2.28 J/m², as the mean of its two sides.", "The remaining notes are on the crystal's structure and ground state.", "The crystal lies 56 meV per atom above another structure of this formula, one from Alexandria in space group P6_3/mmc."]}, "run_times": {"this_property": ["The learned potential PET-OMat, first guess at the structure, which DFT may not use (4 atoms): 13 s on 4 vCPUs (AMD EPYC).", "The learned potential PET-OMat, screening and relaxations of candidate slabs, 3 runs (at most 112 atoms): from 37 s (1 face) to 2.5 min (8 faces) on 16 vCPUs (AMD EPYC), summing to 4.1 min.", "r²SCAN relaxation in a fixed cell, 5 runs (cell with vacuum): from 23 s (16 atoms, 81 k-points, 5 steps) to 71 s (40 atoms, 45 k-points, 5 steps) on 16 vCPUs (AMD EPYC), summing to 3.6 min.", "r²SCAN single point, 6 runs: from 29 s (20 atoms, 169 k-points, cell with vacuum) to 2.2 min (40 atoms, 91 k-points, cell with vacuum) on 16 vCPUs (AMD EPYC), summing to 6.6 min.", "r²SCAN single point, 4 runs: from 37 s (4 atoms, 3,211 k-points) to 76 s (4 atoms, 3,627 k-points) on 4 vCPUs (AMD EPYC), summing to 3.8 min.", "Together these used 4.1 vCPU-hours.", "These runs were for 5 cuts of its faces together."]}}